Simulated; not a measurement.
{"formula": "Ti4O3F9", "space_group": "C2", "property": "effective masses", "method": {"name": "r²SCAN+U without spin–orbit coupling or phonons, as the bare bands' conductivity masses, averaged over each edge's carriers at 300 K", "program": "The DFT code and BoltzTraP2 26.3.1"}, "notes": ["A carrier's mass is the harmonic mean over directions.", "The distance to the next band is the least at one k-point, among the states within 0.1 eV of the edge.", "A density-of-states mass is that of one band with both spins which would hold as many carriers.", "The moments are held in their order, which a real crystal may have lost at 300 K. Another order, even of nearly the same energy, can halve or double a heavy mass.", "Values are capped at 50 mₑ. A heavier mass is only rough, and the interpolation's noise can make it far too light.", "These masses can depend strongly on the U, and with the same U two codes differed by a quarter in one of our tests. Real carriers in such a crystal may hop as small polarons, which are left out.", "Coordinates of k are in the reciprocal axes of the conventional cell.", "The remaining notes are on the crystal's structure and ground state.", "In our tests on five chlorides and bromides, the gap in r²SCAN with a U was up to 1.5 eV too narrow. We have tested no fluoride, whose gap may be several eV too narrow.", "r²SCAN+U can choose the wrong magnetic order, or give one to a crystal that really has none.", "A U can give moments to a compound with one d electron that really has none, as it does the metal SrVO₃, and VO₂, whose ions really pair."], "caution": "Some of these results are doubtful; see the notes after them.", "structure": {"cell": {"a": 9.182, "b": 5.339, "c": 9.423, "beta": 109.46}, "sites": [["Ti", "4c", 0.1097, 0, 0.8804], ["Ti", "4c", 0.1213, 0.4674, 0.3635], ["O", "2a", 0, 0.924, 0], ["O", "4c", 0.0361, 0.2154, 0.2555], ["F", "2b", 0, 0.4487, 0.5], ["F", "4c", 0.0364, 0.7085, 0.7472], ["F", "4c", 0.2868, 0.7823, 0.998], ["F", "4c", 0.2163, 0.794, 0.4926], ["F", "4c", 0.2519, 1.0655, 0.7492]], "relaxed_in": "r²SCAN+U (U = 1.4 eV on Ti)", "starting_structure": "a guess, made by putting other elements into another crystal's structure, and relaxing or resizing it with learned potentials"}, "values": {"electron_mass_mₑ": 2.4, "electron_masses_by_direction_mₑ": {"along b": 2.2, "at 11° from [101]": 2.3, "at 13° from [10−1]": 3.0}, "electron_density_of_states_mass_mₑ": 1.9, "effective_density_of_conduction_states_at_300_K_per_cm3": 6.4e+19, "conduction_bottom_at": "Γ", "distance_to_the_next_conduction_band_of_its_spin_eV": 0.0, "distance_to_the_conduction_bottom_of_the_other_spin_eV": 0.27, "hole_mass_mₑ": 3.4, "hole_masses_by_direction_mₑ": {"along a": 1.5, "along b": 4.7, "normal to the ab plane": "over 50"}, "hole_density_of_states_mass_mₑ": 2.6, "effective_density_of_valence_states_at_300_K_per_cm3": 1.1e+20, "valence_top_at": "zone-boundary point k = (1, 0, 0)", "distance_to_the_next_valence_band_of_its_spin_eV": "over 3", "distance_to_the_valence_top_of_the_other_spin_eV": "over 3"}, "ground_state": {"method": "r²SCAN+U", "program": "dft", "energy_above_hull_meV_per_atom": 16, "magnetic_order": "ferromagnetic", "kind_of_order_is_decided_in_this_method": false}, "notes_on_the_results": {"notes": ["Holes, whose edge lies at the zone-boundary point k = (1, 0, 0): 1.51 mₑ along a, 4.65 along b and 63 normal to the ab plane, with a harmonic mean of 3.36. Their density-of-states mass, that of one band with both spins which would hold as many carriers as all their valleys do, is 2.64 mₑ. At the edge's own wavevector, the next band of its spin lies 3.81 eV lower. Among the states within 0.1 eV of the edge, that vertical distance falls to about 3.66 eV. The other spin's edge lies about 3.71 eV lower.", "The gap of these bands, 0.30 eV, is well under HSE06's, 0.88, but HSE06 can overstate the gaps of such compounds, so either may be the nearer.", "The real crystal may be a metal, without these band edges.", "The remaining notes are on the crystal's structure and ground state.", "The crystal's relaxation moved far from the starting structure.", "The magnetic order is undecided, since the lowest states are too close to rank with confidence.", "The gap depends on the order: in r²SCAN+U and on the same k-points, another state, with opposed spins and no net moment, has a gap that is 0.33 eV wider."], "on_the_method": {"known_error": "We have no test on magnets or on bands as narrow as its holes', whose masses depend strongly on the functional and the U, and whose real carriers often hop as small polarons."}}, "run_times": {"this_property": ["r²SCAN+U single point with band energies, 5 runs (16 atoms, 192 k-points, spin-polarised): from 30 s (bands at 78 k-points) to 62 s (bands at 291 k-points) on 16 vCPUs (AMD EPYC), summing to 4.1 min.", "BoltzTraP2, band interpolation and Boltzmann transport (16 atoms, 9 bands, 554 irreducible k-points): 8 s on 4 vCPUs (Intel Xeon).", "Together these used 66 vCPU-minutes."]}}